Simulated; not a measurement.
{"formula": "RhGeS3", "space_group": "C2/m", "property": "orbital make-up of the electronic states", "method": {"name": "r²SCAN+rVV10, with Löwdin's projections of the states", "program": "our DFT code", "known_error": "In our tests on 61 crystals, our DFT code and VASP agreed within 0.05 eV on a centre and 1 point on a share nine times in ten, but another choice of orbitals often changes a share by 10 to 60% of itself, and typically moves a centre by 0.1 eV, or by 0.3 for an early metal's d and 0.7 for a metal's p."}, "notes": ["Our DFT code projects the states on free atoms' orbitals, made orthogonal by Löwdin's method, and our own script averages over energy, so counts and shares are approximate.", "A shell's centre is the mean energy of the middle 80% of its filled states, over all its element's atoms, and its marks are the means around their 10% and 90% points. Its count includes its share of the bonds, so a formally empty shell has one too.", "Energies are from the valence-band top, and states are counted down to −12 eV, or −17 for Ge 4s, Ge 4p and S 3p. A shell may have gaps between its marks, so its centre is a mean and needn't be a level. Weight in a distant band can pull a mark far out, and the centre too.", "The shares of the highest filled and the lowest empty state are means over any states that are degenerate with them. Those within 0.3 eV can differ, since a flatter band nearby can outweigh that state.", "The rest of the states lies in shells that aren't named, such as most elements' outer s, or in no orbital, as between the atoms. Most metals' empty p shells aren't projected on, so their neighbours' counts and shares take in part of that weight."], "caution": "The crystal's structure or ground state is in some doubt; see the notes after the results.", "structure": {"cell": {"a": 11.895, "b": 3.491, "c": 9.657, "beta": 92.79}, "sites": [["Rh", "4i", 0.1132, 0, 0.4483], ["Ge", "4i", 0.4101, 0, 0.2085], ["S", "4i", 0.1407, 0, 0.9246], ["S", "4i", 0.3221, 0, 0.408], ["S", "4i", 0.4121, 0, 0.7151]], "relaxed_in": "r²SCAN+rVV10", "starting_structure": "a calculated one from the Alexandria database"}, "values": {"filled_shells": {"Rh 4d": {"electrons_per_atom": 8.0, "centre_eV": -2.57, "lower_mark_eV": -5.5, "upper_mark_eV": -0.9}, "Ge 4s": {"electrons_per_atom": 1.2, "centre_eV": -11.02, "lower_mark_eV": -15.7, "upper_mark_eV": -5.8}, "Ge 4p": {"electrons_per_atom": 2.2, "centre_eV": null, "lower_mark_eV": null, "upper_mark_eV": -3.0}, "S 3p": {"electrons_per_atom": 4.4, "centre_eV": -4.06, "lower_mark_eV": -7.2, "upper_mark_eV": -1.5}}, "shares_within_0.3_eV_of_the_valence_band_top_percent": {"Rh 4d": 53, "S 3p": 40, "Ge 4p": 1, "Ge 4s": 1, "the rest": 6}, "shares_within_0.3_eV_of_the_conduction_band_bottom_percent": {"Rh 4d": 60, "S 3p": 23, "Ge 4p": 3, "Ge 4s": 2, "the rest": 11}, "shares_of_the_highest_filled_state_percent": {"Rh 4d": 49, "S 3p": 45, "Ge 4s": 1, "Ge 4p": 1, "the rest": 5}, "shares_of_the_lowest_empty_state_percent": {"Rh 4d": 65, "S 3p": 17, "Ge 4p": 3, "Ge 4s": 2, "the rest": 13}}, "ground_state": {"method": "r²SCAN+rVV10", "program": "our DFT code", "energy_above_hull_meV_per_atom": 100, "magnetic_order": "none"}, "notes_on_the_results": {"notes": ["Part of Ge 4p lies far down, among the s bands, which pull its lower mark down to −14.2 eV, and can pull its centre too, which comes out at −7.37 eV, so neither is given as a value.", "The remaining notes are on the crystal's structure and ground state.", "In r²SCAN+rVV10, a gap as narrow as this crystal's is often half the real one, or less."]}, "run_times": {"this_property": ["Our DFT code, r²SCAN+rVV10 single point with density of states (10 atoms, 243 k-points, 1,734-point k-mesh for the density of states): 66 s on 16 vCPUs (Intel Xeon)."]}}